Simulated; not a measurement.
{"formula": "TlYHgS3", "space_group": "Cmcm", "property": "band gap", "method": {"name": "HSE06, without phonons or spin–orbit coupling, but for the values that name the coupling", "program": "dft", "known_error": "In our tests on 150 semiconductors to which it gave 1 to 4 eV, HSE06 missed the measured gap by 0.3 eV on average, and was up to about 1 eV too narrow in ionic ones."}, "notes": ["HSE06's band edges were sought on its k-mesh, at points where the ground state's bands lie at or near their edges, and where its own levels pointed to a narrower gap. So a place that symmetry doesn't fix is usually taken from those bands, and is only rough.", "The change that spin–orbit coupling makes to the gap is from HSE06 made self-consistent with it.", "In our tests on 16 gaps under 4 eV, HSE06 with the coupling was 0.2 eV narrower than measured on average, and it can be 1 eV narrower in an ionic crystal.", "Coordinates of k are in the reciprocal axes of the conventional cell."], "values": {"band_gap_eV": 2.19, "gap_type": "indirect", "valence_top_at": "Γ", "conduction_bottom_at": "near k = (0.42, 0.08, 0.39)", "least_direct_gap_eV": 2.6, "least_direct_gap_at": "near k = (0, 0.42, 0.24)", "band_gap_with_spin_orbit_eV": 2.1, "least_direct_gap_with_spin_orbit_eV": 2.51}, "structure": {"cell": {"a": 4.068, "b": 14.41, "c": 10.647}, "sites": [["Tl", "4c", 0, 0.3033, 0.25], ["Y", "4a", 0, 0, 0], ["Hg", "4c", 0, 0.6072, 0.25], ["S", "4c", 0, 0.9542, 0.25], ["S", "8f", 0, 0.3714, 0.529]], "relaxed_in": "r²SCAN+rVV10", "starting_structure": "a calculated one from the Open Quantum Materials Database"}, "ground_state": {"method": "r²SCAN+rVV10", "program": "dft", "energy_above_hull_meV_per_atom": 57, "band_gap_eV": 1.78, "band_gap_with_spin_orbit_eV": 1.7, "magnetic_order": "none"}, "run_times": {"this_property": ["HSE06 single point with band energies, 2 runs (12 atoms): 15 s (12 k-points, bands at 2 k-points) and 39 s (48 k-points, bands at 3 k-points) on 16 vCPUs (Intel Xeon).", "HSE06+SOC single point with band energies (12 atoms, 12 k-points, bands at 2 k-points): 95 s on 16 vCPUs (Intel Xeon).", "Together these used 40 vCPU-minutes."]}}